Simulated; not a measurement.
{"formula": "NaAgMnBr4", "space_group": "Imma", "property": "altermagnetism and spin splitting", "method": {"name": "r²SCAN+U+rVV10 (U = 1.7 eV on Mn)", "program": "dft", "known_error": "Its classing of a given order agreed with a second analysis for all 137 antiferromagnets in our tests, so it is as sure as the calculated order and structure."}, "notes": ["In the calculated order, spins are opposed in all of the Mn–Mn pairs at 4.99 Å and in none at 5.03 Å. The real crystal's pattern can be another.", "The remaining notes are on the crystal's structure and ground state.", "In our tests on five chlorides and bromides, the gap in r²SCAN with a U was up to 1.5 eV too narrow.", "r²SCAN+U+rVV10 can choose the wrong magnetic order, or give one to a crystal that really has none."], "values": {"is_altermagnet": false, "largest_spin_moment_within_a_sphere_μB": 4.44}, "structure": {"cell": {"a": 8.194, "b": 8.202, "c": 11.54}, "sites": [["Na", "4c", 0.25, 0.25, 0.25], ["Ag", "4a", 0, 0, 0], ["Mn", "4e", 0, 0.25, 0.6263], ["Br", "8h", 0, -0.0007, 0.7529], ["Br", "8i", 0.2457, 0.25, 0.9979]], "relaxed_in": "r²SCAN+U+rVV10 (U = 1.7 eV on Mn)", "starting_structure": "a calculated one from the Alexandria database"}, "ground_state": {"method": "r²SCAN+U+rVV10", "program": "dft", "energy_above_hull_meV_per_atom": 49, "magnetic_order": "antiferromagnetic"}, "notes_on_the_results": {"notes": ["It isn't an altermagnet, since a translation takes one spin's atoms to the other's, which makes the two spins' bands the same at every k-point. None of the orders that were searched is one."]}}